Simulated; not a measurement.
{"formula": "V3Sb2", "space_group": "C2/m", "property": "shifts of the vibrations at Γ with pressure", "method": {"name": "harmonic modes at Γ, from force constants by displacements in r²SCAN, in cells with 2% less and more volume, with the shape and atoms relaxed, in the same magnetic order", "program": "The DFT code, with our own scripts for the modes and their slopes", "known_error": "In our only test on a metal, Sb, the slope was nearly twice the measured one, while in 14 insulators without moments, half of 62 measured slopes, all under 10 cm⁻¹ per GPa, were met within 0.4."}, "notes": ["A Grüneisen parameter is −d ln ν/d ln V, and a slope is that times the frequency over the bulk modulus, both at zero pressure and 0 K.", "In our tests, two codes' Grüneisen parameters differed by up to 0.15 for lines above 170 cm⁻¹, and mostly by up to 0.4 for those from 90 to 150, and none under 90 was compared. For a line near 90 cm⁻¹ that pressure softens fast, they were −5.9 and −4.4.", "In our tests on 20 non-magnetic metals in r²SCAN, 1.5 times the k-points along each axis changed the highest line's Grüneisen parameter by 3% or less in 18, and by 10 and 14% in the other two.", "The cell's angles change too, so the axes' changes needn't add up to the volume's.", "The k-points can move a metal's low modes far: in our tests a denser mesh raised one by half in one metal, and made a large imaginary one real in another.", "The values leave out spin–orbit coupling.", "The remaining notes are on the crystal's structure and ground state.", "A non-collinear magnetic order, of which none was calculated, may be lower.", "r²SCAN can give a metal moments that are too large, or that the real one lacks, and can choose the wrong order.", "r²SCAN's large moments on V made several metals' volumes over 5% too large in our tests."], "caution": "Some of these results are doubtful; see the notes after them.", "structure": {"cell": {"a": 9.501, "b": 5.849, "c": 7.317, "beta": 112.95}, "sites": [["V", "4i", 0.0916, 0, 0.3485], ["V", "8j", 0.1462, 0.2472, 0.6767], ["Sb", "4i", 0.1646, 0, 0.0071], ["Sb", "4i", 0.3928, 0, 0.6665]], "relaxed_in": "r²SCAN", "starting_structure": "a calculated one from the Materials Project"}, "values": {"highest_mode_slope_cm-1_per_GPa": 5.4, "highest_mode_gruneisen_parameter": 1.18, "least_gruneisen_parameter_of_modes_from_50_cm-1": -0.6, "modes": [{"frequency_cm-1": 85, "symmetry": "Bg", "allowed_in": "Raman", "gruneisen_parameter": 0.8, "slope_cm-1_per_GPa": 1.1, "kinetic_energy_and_motion": "Sb 76%, V 24%"}, {"frequency_cm-1": 100, "symmetry": "Bu", "allowed_in": "infrared", "gruneisen_parameter": 0.6, "slope_cm-1_per_GPa": 0.9, "kinetic_energy_and_motion": "Sb 88%"}, {"frequency_cm-1": 101, "symmetry": "Ag", "allowed_in": "Raman", "gruneisen_parameter": -0.6, "slope_cm-1_per_GPa": -1.0, "kinetic_energy_and_motion": "Sb 71%, V 29%"}, {"frequency_cm-1": 105, "symmetry": "Ag", "allowed_in": "Raman", "gruneisen_parameter": -0.3, "slope_cm-1_per_GPa": -0.5, "kinetic_energy_and_motion": "Sb 88%"}, {"frequency_cm-1": 109, "symmetry": "Au", "allowed_in": "infrared", "gruneisen_parameter": 0.9, "slope_cm-1_per_GPa": 1.6, "kinetic_energy_and_motion": "Sb 91%"}, {"frequency_cm-1": 119, "symmetry": "Ag", "allowed_in": "Raman", "gruneisen_parameter": 1.1, "slope_cm-1_per_GPa": 2.1, "kinetic_energy_and_motion": "Sb 87%"}, {"frequency_cm-1": 122, "symmetry": "Bg", "allowed_in": "Raman", "gruneisen_parameter": 1.0, "slope_cm-1_per_GPa": 2.1, "kinetic_energy_and_motion": "Sb 87%"}, {"frequency_cm-1": 134, "symmetry": "Bu", "allowed_in": "infrared", "gruneisen_parameter": 0.9, "slope_cm-1_per_GPa": 2.0, "kinetic_energy_and_motion": "Sb 88%"}, {"frequency_cm-1": 149, "symmetry": "Ag", "allowed_in": "Raman", "gruneisen_parameter": 1.1, "slope_cm-1_per_GPa": 2.6, "kinetic_energy_and_motion": "Sb 79%, V 21%"}, {"frequency_cm-1": 168, "symmetry": "Bu", "allowed_in": "infrared", "gruneisen_parameter": 0.8, "slope_cm-1_per_GPa": 2.4, "kinetic_energy_and_motion": "V 78%, Sb 22%"}, {"frequency_cm-1": 170, "symmetry": "Au", "allowed_in": "infrared", "gruneisen_parameter": 1.63, "slope_cm-1_per_GPa": 4.5, "kinetic_energy_and_motion": "V 69%, Sb 31%; stretches V–Sb"}, {"frequency_cm-1": 179, "symmetry": "Ag", "allowed_in": "Raman", "gruneisen_parameter": 0.46, "slope_cm-1_per_GPa": 1.3, "kinetic_energy_and_motion": "V 96%"}, {"frequency_cm-1": 194, "symmetry": "Bg", "allowed_in": "Raman", "gruneisen_parameter": 1.32, "slope_cm-1_per_GPa": 4.2, "kinetic_energy_and_motion": "V 97%"}, {"frequency_cm-1": 210, "symmetry": "Bg", "allowed_in": "Raman", "gruneisen_parameter": 2.33, "slope_cm-1_per_GPa": 8.0, "kinetic_energy_and_motion": "V 95%; stretches V–Sb"}, {"frequency_cm-1": 213, "symmetry": "Bu", "allowed_in": "infrared", "gruneisen_parameter": 0.39, "slope_cm-1_per_GPa": 1.4, "kinetic_energy_and_motion": "V 68%, Sb 32%; stretches V–Sb"}, {"frequency_cm-1": 215, "symmetry": "Au", "allowed_in": "infrared", "gruneisen_parameter": 2.47, "slope_cm-1_per_GPa": 8.7, "kinetic_energy_and_motion": "V 96%; stretches V–Sb"}, {"frequency_cm-1": 227, "symmetry": "Ag", "allowed_in": "Raman", "gruneisen_parameter": 1.47, "slope_cm-1_per_GPa": 5.5, "kinetic_energy_and_motion": "V 87%"}, {"frequency_cm-1": 233, "symmetry": "Bu", "allowed_in": "infrared", "gruneisen_parameter": 1.14, "slope_cm-1_per_GPa": 4.4, "kinetic_energy_and_motion": "V 90%; stretches V–Sb"}, {"frequency_cm-1": 238, "symmetry": "Ag", "allowed_in": "Raman", "gruneisen_parameter": 1.27, "slope_cm-1_per_GPa": 5.0, "kinetic_energy_and_motion": "V 83%, Sb 17%; stretches V–Sb"}, {"frequency_cm-1": 240, "symmetry": "Bg", "allowed_in": "Raman", "gruneisen_parameter": 1.41, "slope_cm-1_per_GPa": 5.5, "kinetic_energy_and_motion": "V 88%; stretches V–Sb"}, {"frequency_cm-1": 243, "symmetry": "Au", "allowed_in": "infrared", "gruneisen_parameter": 1.66, "slope_cm-1_per_GPa": 6.6, "kinetic_energy_and_motion": "V 99%; stretches V–Sb"}, {"frequency_cm-1": 251, "symmetry": "Bu", "allowed_in": "infrared", "gruneisen_parameter": 1.72, "slope_cm-1_per_GPa": 7.0, "kinetic_energy_and_motion": "V 83%, Sb 17%; stretches V–Sb"}, {"frequency_cm-1": 254, "symmetry": "Bg", "allowed_in": "Raman", "gruneisen_parameter": 2.15, "slope_cm-1_per_GPa": 8.9, "kinetic_energy_and_motion": "V 83%, Sb 17%; stretches V–Sb"}, {"frequency_cm-1": 256, "symmetry": "Ag", "allowed_in": "Raman", "gruneisen_parameter": 1.0, "slope_cm-1_per_GPa": 4.2, "kinetic_energy_and_motion": "V 80%, Sb 20%; stretches V–Sb"}, {"frequency_cm-1": 263, "symmetry": "Bu", "allowed_in": "infrared", "gruneisen_parameter": 1.27, "slope_cm-1_per_GPa": 5.5, "kinetic_energy_and_motion": "V 79%, Sb 21%; stretches V–Sb"}, {"frequency_cm-1": 263, "symmetry": "Au", "allowed_in": "infrared", "gruneisen_parameter": 1.91, "slope_cm-1_per_GPa": 8.2, "kinetic_energy_and_motion": "V 88%; stretches V–Sb"}, {"frequency_cm-1": 280, "symmetry": "Ag", "allowed_in": "Raman", "gruneisen_parameter": 1.18, "slope_cm-1_per_GPa": 5.4, "kinetic_energy_and_motion": "V 78%, Sb 22%; stretches V–Sb"}], "bulk_modulus_GPa": 61, "percent_change_of_axes_for_1_percent_of_volume": {"a": 0.25, "b": 0.5, "c": 0.27}}, "ground_state": {"method": "r²SCAN", "program": "dft", "energy_above_hull_meV_per_atom": 36, "magnetic_order": "ferrimagnetic"}, "notes_on_the_results": {"notes": ["If it's really a metal, free electrons largely hide the infrared lines.", "A separate calculation of its harmonic spectrum, by frozen waves, found no imaginary mode at its own wavevectors.", "The remaining notes are on the crystal's structure and ground state.", "The crystal's relaxation began in space group R-3m with 10 atoms in the primitive cell, and didn't keep that symmetry.", "Learned potentials relaxed some other structures of this formula and put them higher, and DFT didn't calculate them, so one may still be lower."]}, "run_times": {"this_property": ["r²SCAN relaxation in a fixed cell, 9 runs (10 atoms, 486 k-points, spin-polarised): from 38 s to 62 s (both of those: 4 steps) on 16 vCPUs (AMD EPYC), summing to 8.0 min.", "r²SCAN finite-difference Γ-point phonons with their ground state, 3 runs (10 atoms, 486 k-points, spin-polarised): 18 to 21 min each on 16 vCPUs (AMD EPYC), summing to 58 min.", "Together these used 18 vCPU-hours."]}}